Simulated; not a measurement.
{"material": "YRh₂ on 6H-SiC(000-1)", "family": "contacts to silicon carbide", "design": {"semiconductor": "6H-SiC", "face": "(000-1)", "contact": "YRh2"}, "name": "YRh₂ on 6H-SiC(000-1)", "semiconductor": "6H-SiC", "semiconductor_face": "(000-1)", "contact": "YRh2", "contact_structure": "relaxed from COD 1537870", "contact_space_group": "Fd-3m", "spin": "none, so any magnetic order is left out", "terminating_element": null, "segregated_element": null, "method": "Periodic cells of alternating semiconductor and contact, each with two interfaces and its own orientation of the contact, which takes the strain. The learned potential PET-MAD chose each cell's endings and arrangement. Our DFT code then relaxed all but the semiconductor's middle in r²SCAN (PAW, 480 eV). A barrier joins r²SCAN's Fermi level to the bulk's HSE06 band edges through the electrostatic potential in that middle, with spin–orbit coupling in the valence edge. It is the named face's, and the interface energy is the mean of that face's and the opposite one's. The interface energy is against the bulk semiconductor and the strained contact, whose strain energy is the learned potential's, at the chemical potentials given, which are in the middle of any range that is left free, and against the pure element for any added atoms. That with no reservoir has each cell at the potentials that favour it least, of those that the two crystals allow. A relaxation has settled once its forces are under 0.12 eV/Å and the next step promises under 0.03 eV, or once they are under 0.35 eV/Å and two steps have gained under 0.03 eV.", "check_against_measurements": {"summary": "This method failed its comparison with measurements on such contacts. Against 8 published barriers of cleanly laid or reacted contacts on bare 6H-SiC, it was 0.39 eV off (root mean square), and 0.18 eV too high on average. Seven more, on oxygen-covered 3C-SiC, were 0.71 eV too low. Over all 15, the difference between two contacts was 0.51 eV off, which is worse than the 0.41 eV of predicting none, and had the right sign in only 12 of 23 pairs that differ by 0.2 eV or more. Most compounds, and interface energies, are unchecked. The calculated gaps are 0.11 to 0.14 eV under the measured ones in Hara's thesis (Kyoto University). So these values are this method's, and aren't known to be a real contact's.", "properties": {}}, "notes": ["with one cell, the barrier is that of the arrangement found, and another search could give a different one", "on this polar face the barrier is rough, as the potential's slope in the semiconductor's middle is followed in a straight line to the face", "every interface is clean and at 0 K; the search lets the outer 3 to 4 Å of each crystal mix, which for a reactive metal can take up most or all of the contact, as that may be only 11 Å thick", "the search is short and can miss the lowest arrangement, and the barriers have no image lowering or band bending", "the k-mesh is shifted to leave out the zone's centre, so states at a band's very edge aren't sampled; a negative barrier means that the Fermi level lies in the band, and its size is rough", "VASP supplied the band edges' small steps from the k-mesh to the true extrema, and the spin–orbit shift", "the search could add or remove outer atoms, so the element that meets the contact needn't be the one that usually ends this face"], "electron_barrier_eV": 1.11, "hole_barrier_eV": 1.8, "hse06_band_gap_eV": 2.91, "interface_energy_J_per_m2": 1.03, "interface_energy_with_no_reservoir_J_per_m2": 1.38, "values_are": "means over the cells", "cells_without_a_result": 0, "barrier_standard_error_eV": 0.27, "barrier_standard_error_is": "from the 0.27 eV by which such a contact's cells usually scatter", "chemical_potentials_against_the_elements_eV": {"Si": -0.36, "C": -0.36, "Y": -1.18, "Rh": -0.59}, "cells": [{"contact_face": "(111)", "contact_strains_percent": [0.5, 0.5], "area_angstrom2": 24.6, "formula": "C24Rh12Si27Y6", "electron_barrier_eV": 1.11, "hole_barrier_eV": 1.8, "interface_energy_J_per_m2": 1.03, "rough_electron_barrier_at_the_opposite_face_eV": 1.39, "k_mesh": [6, 6, 1], "largest_force_eV_per_angstrom": 0.099, "relaxation_settled": true, "thickest_mixed_layer_angstrom": 0.0, "contact_atoms": 18, "contact_atoms_over_3.6_angstrom_from_the_semiconductors": 11, "structure_from_the_learned_potential": {"lattice_angstrom": [[4.615, 2.664, 0.0], [-4.615, 2.664, 0.0], [0.002, -1.781, 34.836]], "species": ["Rh", "Rh", "Rh", "Y", "Y", "Rh", "Si", "Si", "Si", "C", "C", "C", "Si", "Si", "Si", "C", "C", "C", "Si", "Si", "Si", "C", "C", "C", "Si", "Si", "Si", "C", "C", "C", "Si", "Si", "Si", "C", "C", "C", "Si", "Si", "Si", "C", "C", "C", "Si", "Si", "Si", "C", "C", "C", "Si", "Si", "Si", "C", "C", "C", "Si", "Si", "Si", "Rh", "Rh", "Rh", "Y", "Rh", "Y", "Rh", "Rh", "Rh", "Y", "Rh", "Y"], "cartesian_positions_angstrom": [[-2.265, 2.213, -14.895], [2.294, 2.269, -14.892], [-0.037, 0.86, -14.891], [-0.004, 3.556, -13.328], [1.534, 0.891, -12.618], [3.07, 3.559, -12.445], [1.629, 4.322, -10.43], [3.135, 1.917, -10.432], [-0.15, 1.761, -10.431], [1.538, 0.89, -9.924], [-0.001, 3.556, -9.831], [3.078, 3.555, -9.576], [-3.076, 3.554, -7.941], [0.001, 3.554, -7.898], [3.078, 3.554, -7.767], [1.52, 2.648, -7.254], [-1.543, 2.691, -7.254], [-4.589, 2.658, -7.253], [-1.54, 2.68, -5.352], [0.016, -0.004, -5.351], [1.529, 2.655, -5.352], [1.54, 0.889, -4.712], [-1.537, 0.888, -4.736], [0.001, 3.553, -4.718], [1.538, 0.888, -2.831], [-1.538, 0.888, -2.831], [0.0, 3.553, -2.831], [0.0, 1.776, -2.204], [1.538, 4.441, -2.204], [-1.538, 4.441, -2.204], [0.0, 1.776, -0.317], [1.538, 4.441, -0.317], [-1.538, 4.441, -0.317], [-1.538, 2.664, 0.307], [0.0, 0.0, 0.307], [1.538, 2.664, 0.307], [-1.538, 2.664, 2.2], [0.0, 0.0, 2.2], [1.538, 2.664, 2.2], [0.0, 1.776, 2.831], [1.538, 4.441, 2.831], [-1.538, 4.441, 2.831], [-0.0, 1.774, 4.714], [1.538, 4.439, 4.72], [-1.538, 4.439, 4.714], [1.538, 0.891, 5.348], [-1.534, 0.884, 5.348], [-0.004, 3.548, 5.348], [1.537, 0.892, 7.235], [-0.006, 3.546, 7.235], [-1.533, 0.882, 7.235], [-4.608, 2.656, 7.859], [-1.546, 2.657, 7.859], [1.538, 2.671, 7.86], [0.298, 5.128, 9.723], [-1.857, 2.503, 9.724], [1.562, 3.017, 9.724], [-0.379, 3.307, 11.216], [-1.142, 0.672, 11.218], [1.515, 1.332, 11.218], [1.537, 4.435, 12.951], [-0.002, 1.773, 13.425], [-1.537, 4.437, 14.003], [0.771, 3.104, 15.603], [0.768, 0.442, 15.603], [-1.537, 1.777, 15.607], [3.076, 1.778, 17.245], [-3.079, 1.778, 17.804], [-0.0, 1.778, 18.265]]}, "structure_relaxed_in_r2scan": {"lattice_angstrom": [[4.615, 2.664, 0.0], [-4.615, 2.664, 0.0], [-0.018, -1.787, 34.826]], "species": ["Rh", "Rh", "Rh", "Y", "Y", "Rh", "Si", "Si", "Si", "C", "C", "C", "Si", "Si", "Si", "C", "C", "C", "Si", "Si", "Si", "C", "C", "C", "Si", "Si", "Si", "C", "C", "C", "Si", "Si", "Si", "C", "C", "C", "Si", "Si", "Si", "C", "C", "C", "Si", "Si", "Si", "C", "C", "C", "Si", "Si", "Si", "C", "C", "C", "Si", "Si", "Si", "Rh", "Rh", "Rh", "Y", "Rh", "Y", "Rh", "Rh", "Rh", "Y", "Rh", "Y"], "cartesian_positions_angstrom": [[-2.292, 2.22, -14.919], [2.29, 2.242, -14.908], [-0.008, 0.872, -14.92], [-0.009, 3.55, -13.311], [1.534, 0.887, -12.562], [3.08, 3.554, -12.521], [1.606, 4.317, -10.435], [3.15, 1.899, -10.436], [-0.143, 1.779, -10.436], [1.538, 0.889, -9.916], [-0.001, 3.553, -9.78], [3.076, 3.553, -9.589], [-3.076, 3.554, -7.942], [-0.0, 3.553, -7.884], [3.076, 3.553, -7.781], [1.524, 2.649, -7.243], [-1.546, 2.685, -7.243], [-4.594, 2.662, -7.244], [-1.543, 2.677, -5.352], [0.014, -0.003, -5.353], [1.529, 2.654, -5.353], [1.538, 0.888, -4.708], [-1.538, 0.888, -4.729], [-0.0, 3.553, -4.714], [1.538, 0.888, -2.831], [-1.538, 0.888, -2.831], [0.0, 3.553, -2.831], [0.0, 1.776, -2.204], [1.538, 4.441, -2.204], [-1.538, 4.441, -2.204], [0.0, 1.776, -0.317], [1.538, 4.441, -0.317], [-1.538, 4.441, -0.317], [-1.538, 2.664, 0.307], [0.0, 0.0, 0.307], [1.538, 2.664, 0.307], [-1.538, 2.664, 2.2], [0.0, 0.0, 2.2], [1.538, 2.664, 2.2], [0.0, 1.776, 2.831], [1.538, 4.441, 2.831], [-1.538, 4.441, 2.831], [0.0, 1.775, 4.718], [1.539, 4.44, 4.724], [-1.538, 4.44, 4.719], [1.539, 0.892, 5.348], [-1.534, 0.885, 5.348], [-0.003, 3.549, 5.348], [1.541, 0.893, 7.238], [-0.002, 3.548, 7.239], [-1.531, 0.884, 7.238], [-4.604, 2.657, 7.861], [-1.545, 2.659, 7.862], [1.542, 2.672, 7.862], [0.311, 5.127, 9.726], [-1.867, 2.493, 9.726], [1.559, 3.032, 9.727], [-0.401, 3.298, 11.209], [-1.117, 0.663, 11.215], [1.521, 1.36, 11.214], [1.535, 4.437, 12.907], [-0.006, 1.78, 13.436], [-1.542, 4.44, 13.988], [0.761, 3.113, 15.59], [0.763, 0.449, 15.589], [-1.547, 1.772, 15.584], [3.068, 1.778, 17.248], [-3.075, 1.784, 17.738], [-0.006, 1.779, 18.248]]}}], "notes_on_the_results": {"notes": ["the search could add or remove atoms at the chemical potentials given, as if from a reservoir, and the interface energy includes what that gained; had the two crystals been their only source, with pure elements left over, the same cells would give 1.38 J/m², or less if those elements reacted in turn"]}, "run_times": ["structure search with the learned potential PET-MAD (69 atoms): 379 s on 16 vCPUs (AMD EPYC).", "r²SCAN relaxation in our DFT code (69 atoms): 53 s on 16 vCPUs (AMD EPYC).", "r²SCAN single point in our DFT code (69 atoms): 158 s on 16 vCPUs (AMD EPYC)."]}